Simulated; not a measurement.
{"material": "amorphous Si₀.₆La₀.₄O₁.₈ on monolayer MoS₂", "family": "amorphous insulators on monolayer channels", "design": {"channel": "MoS2", "host": "Si", "guest": "La", "share": 0.4, "nitrogen": 0}, "what": "one periodic stack of amorphous Si₀.₆La₀.₄O₁.₈ and monolayer MoS₂, with two interfaces", "formula": "La16Mo12H8O76S24Si24", "method": "A stack is periodic, with one perfect trigonal prismatic sheet of 12 formula units between the two faces of a film of the insulator. The film was melted and quenched alone by the learned potential PET-MAD, with every mass set to 25 u, and four hydrogens on each face, which extra anions balance (two H₂O in an oxide). Restraints kept it within 21 Å, the anions apart, and each hydrogen on an anion near its face. That potential, with D3's dispersion, laid the sheet on the film and set the stack's height. Then r²SCAN+rVV10 relaxed its atoms for up to about eight steps at Γ, and r²SCAN at one other k-point lined up the sheet and the film's middle by the potentials at their atoms. The insulator's edges are medians over 6 cells of the glass alone, which PET-MAD quenched and r²SCAN relaxed. They are from PBE0 with 1/ε∞ of exact exchange, in one snapshot of PET-MAD's zero-point and 300 K vibrations. The sheet is cut from the 2H crystal, as r²SCAN+rVV10 relaxes that. Its edges are the free sheet's in HSE06, each moved as spin–orbit coupling moves r²SCAN's. The code is our DFT code, but for the crystal, the spin–orbit shifts and the glass's ε∞, which are VASP's.", "check_against_measurements": {"summary": "This method failed its check, against 20 barriers for holes by photoemission on MoS₂ and WS₂ of one or more layers. A change of insulator was 1.31 eV off (root mean square), where 0.5 was allowed and predicting no change gives 1.28. The values were 1.0 eV off, and the worst, one each of TiO₂ and ZnO, 2.5 eV. Three changes of channel on silica were 0.95 eV off, against 0.57. Six conduction edges by internal photoemission were from 0.4 eV too low to 1.4 eV too high. These figures are from before hydrogen was tethered to the anions in the melt. The channel's gap, which the barrier for electrons subtracts, is unchecked, as are the density, the permittivity and the bonds.", "properties": {}}, "caveats": ["The barriers rest on the dipoles of the film's faces, which the potential and the assumed amount of hydrogen set, and the standard errors leave that out. The potential feels no long-range field, and nothing keeps a film unpolarised. So a stack's barriers are for the film's middle, between faces whose own can differ by 2 eV. An insulator that is grown on a sheet may meet it quite differently, and its screening of the sheet's gap isn't included.", "A stack has a gap if r²SCAN gives it over 0.3 eV at its one k-point. The others are averaged in, and the mean is unsound if they are the majority.", "By our own rule, a cell is partly crystallised if its cations' strongest Bragg peak is over half a perfect crystal's. Glassy ones have 0.15 to 0.4 of it, and some lie between.", "The hybrid's gaps of these glasses can miss those of real films by about 2 eV either way. Silica's is 9.9 eV against a measured 8.9 (Afanas'ev and Stesmans, 2000).", "The quick quench leaves defects in some films, such as molecules of water, or silicon with under four anions."], "against_photoemission": "This very pair wasn't compared. In the check's SiO₂ on monolayer MoS₂, the insulator's conduction edge over the channel's valence edge is 1.41 eV above one group's measured value. In the check's SiO₂ on multilayer MoS₂, the insulator's conduction edge over the channel's valence edge is 0.97 eV above one group's measured value. This design may miss by another amount.", "this_stack": {"electron_barrier_ev": 3.034, "hole_barrier_ev": 2.232, "r2scan_gap_at_one_k_point_ev": 2.092}, "mean_of_all_stacks": {"electron_barrier_ev": 3.335, "hole_barrier_ev": 1.93, "percent_with_a_gap": 100.0}, "partly_crystallised": false, "strongest_bragg_peak_of_the_cations": 0.159, "closest_pair_across_without_hydrogen": {"atoms": "S–O", "angstrom": 2.99}, "hydrogens_on_no_anion": 0, "oxygens_with_two_or_more_hydrogens": 2, "silicons_with_under_four_anions": 0, "quench_ps": 14.7, "structure_from_learned_potential": {"lattice_angstrom": [[11.0, 0.0, 0.0], [-5.5, 9.526, 0.0], [0.0, 0.0, 26.197]], "sites_fractional": [["Mo", 0.1866, 0.6755, 0.0586], ["S", 0.8535, 0.3426, 0.9991], ["S", 0.8529, 0.3425, 0.1178], ["Mo", 0.3517, 0.0077, 0.0585], ["S", 0.0201, 0.6753, 0.9991], ["S", 0.0199, 0.6761, 0.1178], ["Mo", 0.1858, 0.175, 0.0579], ["S", 0.8541, 0.8425, 0.9988], ["S", 0.8533, 0.843, 0.1162], ["Mo", 0.3539, 0.5086, 0.0585], ["S", 0.0196, 0.1764, 0.9985], ["S", 0.0187, 0.1756, 0.1168], ["Mo", 0.5201, 0.8428, 0.0576], ["S", 0.1866, 0.5077, 0.0004], ["S", 0.1864, 0.5086, 0.1177], ["Mo", 0.5189, 0.3414, 0.058], ["S", 0.1859, 0.008, 0.9988], ["S", 0.1851, 0.0086, 0.1177], ["Mo", 0.6859, 0.6749, 0.0576], ["S", 0.3527, 0.3419, 0.9987], ["S", 0.353, 0.3416, 0.1173], ["Mo", 0.8524, 0.0101, 0.0577], ["S", 0.5196, 0.6754, 0.9986], ["S", 0.5217, 0.6779, 0.1169], ["Mo", 0.6862, 0.1755, 0.0583], ["S", 0.3524, 0.8418, 0.9987], ["S", 0.3541, 0.8421, 0.1176], ["Mo", 0.8536, 0.5088, 0.0583], ["S", 0.5182, 0.1742, 0.9995], ["S", 0.5189, 0.1752, 0.1177], ["Mo", 0.0211, 0.8421, 0.0581], ["S", 0.6865, 0.5078, 0.9987], ["S", 0.6864, 0.5094, 0.1173], ["Mo", 0.0191, 0.3419, 0.0585], ["S", 0.6859, 0.0096, 0.9984], ["S", 0.6859, 0.0087, 0.1174], ["O", 0.0824, 0.7682, 0.7805], ["O", 0.3048, 0.4371, 0.4019], ["O", 0.4426, 0.2526, 0.3953], ["O", 0.5806, 0.0942, 0.452], ["O", 0.4924, 0.9259, 0.2794], ["La", 0.1995, 0.7877, 0.5422], ["Si", 0.4374, 0.963, 0.4341], ["O", 0.5027, 0.1593, 0.6693], ["O", 0.0598, 0.8328, 0.601], ["O", 0.409, 0.4751, 0.3104], ["O", 0.9262, 0.101, 0.4192], ["O", 0.2147, 0.1792, 0.7981], ["O", 0.6688, 0.9155, 0.4954], ["La", 0.2615, 0.0014, 0.8138], ["O", 0.7571, 0.4311, 0.6413], ["Si", 0.4073, 0.5575, 0.3635], ["O", 0.5162, 0.4077, 0.8764], ["La", 0.1643, 0.1948, 0.376], ["Si", 0.0178, 0.1618, 0.5888], ["La", 0.4992, 0.7677, 0.6225], ["O", 0.8267, 0.2153, 0.6897], ["O", 0.5725, 0.7333, 0.2753], ["O", 0.8649, 0.9339, 0.3173], ["O", 0.5639, 0.6455, 0.3861], ["O", 0.9839, 0.1361, 0.7447], ["Si", 0.7286, 0.789, 0.7299], ["O", 0.9968, 0.6978, 0.6826], ["O", 0.8951, 0.0717, 0.5442], ["Si", 0.1356, 0.9215, 0.4507], ["O", 0.4349, 0.8145, 0.4438], ["O", 0.0374, 0.7559, 0.4685], ["La", 0.7971, 0.8493, 0.4034], ["O", 0.7889, 0.6227, 0.4185], ["La", 0.8071, 0.6569, 0.6011], ["O", 0.5359, 0.4729, 0.6201], ["O", 0.3734, 0.1237, 0.8871], ["La", 0.4326, 0.4733, 0.8105], ["O", 0.7059, 0.4899, 0.5277], ["La", 0.5366, 0.4628, 0.454], ["O", 0.4761, 0.906, 0.6742], ["O", 0.3258, 0.0444, 0.5614], ["La", 0.9722, 0.4356, 0.6342], ["O", 0.4195, 0.7878, 0.5426], ["O", 0.7819, 0.1266, 0.2899], ["O", 0.3966, 0.9808, 0.3759], ["O", 0.2388, 0.3509, 0.7285], ["O", 0.8535, 0.542, 0.7564], ["O", 0.6194, 0.9319, 0.3526], ["O", 0.1152, 0.4991, 0.7069], ["Si", 0.4822, 0.5644, 0.2592], ["O", 0.3701, 0.5371, 0.2159], ["O", 0.1495, 0.045, 0.4881], ["Si", 0.694, 0.2149, 0.8403], ["O", 0.4281, 0.6461, 0.8659], ["Si", 0.521, 0.5166, 0.6768], ["O", 0.7758, 0.2985, 0.5392], ["Si", 0.6259, 0.0578, 0.312], ["O", 0.8313, 0.322, 0.809], ["La", 0.5, 0.8488, 0.8003], ["O", 0.5621, 0.2401, 0.8139], ["O", 0.1215, 0.3545, 0.8121], ["O", 0.6577, 0.6847, 0.6786], ["Si", 0.2614, 0.5068, 0.7182], ["Si", 0.1351, 0.804, 0.6491], ["Si", 0.9515, 0.7045, 0.7427], ["O", 0.1988, 0.2769, 0.2227], ["O", 0.3883, 0.555, 0.6743], ["O", 0.5854, 0.1757, 0.3268], ["Si", 0.7902, 0.9032, 0.5313], ["La", 0.8128, 0.1752, 0.468], ["Si", 0.2577, 0.132, 0.5362], ["O", 0.3019, 0.8197, 0.8458], ["O", 0.8792, 0.8022, 0.7394], ["O", 0.0483, 0.3185, 0.5853], ["La", 0.6813, 0.3211, 0.7282], ["O", 0.3704, 0.6799, 0.34], ["Si", 0.4325, 0.1414, 0.3536], ["Si", 0.9331, 0.6227, 0.4272], ["O", 0.8939, 0.4771, 0.4615], ["Si", 0.5081, 0.8073, 0.3129], ["Si", 0.9052, 0.0801, 0.2857], ["O", 0.1553, 0.1498, 0.5769], ["O", 0.327, 0.6098, 0.7666], ["O", 0.2077, 0.7167, 0.626], ["O", 0.6552, 0.0554, 0.8368], ["O", 0.2467, 0.9382, 0.6813], ["O", 0.087, 0.9396, 0.3953], ["O", 0.6168, 0.5486, 0.2396], ["O", 0.6225, 0.7245, 0.7763], ["Si", 0.4149, 0.0037, 0.694], ["O", 0.161, 0.5625, 0.8891], ["O", 0.664, 0.2667, 0.8961], ["Si", 0.8357, 0.4588, 0.5211], ["O", 0.9627, 0.5697, 0.5573], ["La", 0.1607, 0.8328, 0.323], ["O", 0.3907, 0.2811, 0.519], ["O", 0.0501, 0.2077, 0.3078], ["Si", 0.8774, 0.1021, 0.6969], ["O", 0.0283, 0.6478, 0.3784], ["O", 0.2901, 0.9344, 0.4612], ["La", 0.8474, 0.8079, 0.2359], ["Si", 0.5178, 0.2634, 0.8755], ["La", 0.056, 0.5237, 0.8019], ["O", 0.0189, 0.79, 0.2616], ["O", 0.5294, 0.4382, 0.7264], ["O", 0.7486, 0.9397, 0.71], ["O", 0.8518, 0.8326, 0.4956], ["O", 0.9119, 0.0363, 0.2275], ["O", 0.7181, 0.8197, 0.5833], ["Si", 0.5027, 0.7773, 0.4928], ["La", 0.5527, 0.2732, 0.5873], ["O", 0.5098, 0.6377, 0.4927], ["O", 0.9515, 0.0896, 0.6441], ["Si", 0.1283, 0.2456, 0.7733], ["O", 0.4266, 0.0045, 0.7556], ["O", 0.2953, 0.0943, 0.319], ["H", 0.5963, 0.4701, 0.2177], ["H", 0.2908, 0.4365, 0.2143], ["H", 0.1538, 0.2595, 0.2565], ["H", 0.1221, 0.211, 0.2014], ["H", 0.2623, 0.5907, 0.8831], ["H", 0.4773, 0.6598, 0.8978], ["H", 0.1269, 0.4886, 0.9142], ["H", 0.2987, 0.7986, 0.8816]]}, "structure_after_r2scan": {"lattice_angstrom": [[11.0, 0.0, 0.0], [-5.5, 9.526, 0.0], [0.0, 0.0, 26.197]], "sites_fractional": [["Mo", 0.1949, 0.625, 0.0541], ["S", 0.8612, 0.2916, 0.9945], ["S", 0.8616, 0.2915, 0.114], ["Mo", 0.3612, 0.958, 0.0546], ["S", 0.0281, 0.6254, 0.9947], ["S", 0.0288, 0.6248, 0.114], ["Mo", 0.1954, 0.1251, 0.054], ["S", 0.8623, 0.792, 0.9949], ["S", 0.8618, 0.792, 0.114], ["Mo", 0.3624, 0.458, 0.0544], ["S", 0.028, 0.1246, 0.9944], ["S", 0.0286, 0.1251, 0.1132], ["Mo", 0.5286, 0.7922, 0.0541], ["S", 0.1954, 0.457, 0.9954], ["S", 0.1941, 0.4578, 0.1132], ["Mo", 0.5281, 0.2912, 0.0541], ["S", 0.195, 0.9579, 0.9946], ["S", 0.1952, 0.959, 0.1142], ["Mo", 0.6952, 0.6249, 0.0543], ["S", 0.3616, 0.2915, 0.9944], ["S", 0.3621, 0.2916, 0.114], ["Mo", 0.8613, 0.9587, 0.0543], ["S", 0.5289, 0.625, 0.9947], ["S", 0.5294, 0.6262, 0.1135], ["Mo", 0.6947, 0.125, 0.0544], ["S", 0.3615, 0.7922, 0.9946], ["S", 0.3616, 0.7911, 0.114], ["Mo", 0.8617, 0.4583, 0.0543], ["S", 0.527, 0.123, 0.9951], ["S", 0.5281, 0.125, 0.1141], ["Mo", 0.0291, 0.7919, 0.0546], ["S", 0.6953, 0.4589, 0.9948], ["S", 0.6947, 0.4579, 0.114], ["Mo", 0.0275, 0.2909, 0.0541], ["S", 0.6951, 0.9589, 0.9944], ["S", 0.6944, 0.9583, 0.114], ["O", 0.0868, 0.7904, 0.783], ["O", 0.2963, 0.4454, 0.4004], ["O", 0.4369, 0.2665, 0.3947], ["O", 0.5747, 0.1108, 0.4526], ["O", 0.4773, 0.9325, 0.2788], ["La", 0.1983, 0.8064, 0.5448], ["Si", 0.4313, 0.9791, 0.435], ["O", 0.4958, 0.1891, 0.676], ["O", 0.0621, 0.8498, 0.605], ["O", 0.3973, 0.4834, 0.3078], ["O", 0.9174, 0.1165, 0.419], ["O", 0.2221, 0.1974, 0.7983], ["O", 0.6647, 0.9323, 0.4966], ["La", 0.2752, 0.0191, 0.8086], ["O", 0.7591, 0.4501, 0.645], ["Si", 0.3986, 0.565, 0.3617], ["O", 0.5106, 0.4126, 0.8778], ["La", 0.1497, 0.204, 0.3745], ["Si", 0.0137, 0.1787, 0.5901], ["La", 0.5007, 0.7832, 0.6215], ["O", 0.8293, 0.2362, 0.6937], ["O", 0.5613, 0.7431, 0.2737], ["O", 0.8545, 0.9487, 0.3173], ["O", 0.5568, 0.6538, 0.3825], ["O", 0.9859, 0.151, 0.7463], ["Si", 0.7316, 0.8087, 0.7319], ["O", 0.998, 0.7142, 0.6863], ["O", 0.891, 0.0877, 0.5458], ["Si", 0.1278, 0.9349, 0.4528], ["O", 0.4328, 0.8322, 0.4432], ["O", 0.0324, 0.769, 0.4712], ["La", 0.7874, 0.8618, 0.4045], ["O", 0.7835, 0.6366, 0.4204], ["La", 0.8085, 0.6728, 0.6055], ["O", 0.5334, 0.4901, 0.624], ["O", 0.3701, 0.1274, 0.8871], ["La", 0.4307, 0.483, 0.812], ["O", 0.7025, 0.5082, 0.5312], ["La", 0.5319, 0.4742, 0.4539], ["O", 0.4889, 0.9537, 0.6553], ["O", 0.3238, 0.0631, 0.5636], ["La", 0.9753, 0.4554, 0.6369], ["O", 0.4127, 0.7948, 0.5419], ["O", 0.767, 0.1357, 0.2874], ["O", 0.3887, 0.9945, 0.3767], ["O", 0.2398, 0.371, 0.7308], ["O", 0.8547, 0.564, 0.7617], ["O", 0.6081, 0.942, 0.3512], ["O", 0.118, 0.5218, 0.711], ["Si", 0.4712, 0.5745, 0.2572], ["O", 0.3614, 0.551, 0.2133], ["O", 0.1469, 0.0606, 0.4901], ["Si", 0.699, 0.2299, 0.844], ["O", 0.4427, 0.6597, 0.8707], ["Si", 0.5232, 0.5375, 0.6806], ["O", 0.7684, 0.3139, 0.5424], ["Si", 0.612, 0.0664, 0.3104], ["O", 0.8346, 0.343, 0.8137], ["La", 0.5104, 0.8617, 0.8096], ["O", 0.5602, 0.243, 0.8158], ["O", 0.122, 0.3675, 0.8147], ["O", 0.6634, 0.7039, 0.6808], ["Si", 0.2635, 0.5284, 0.7226], ["Si", 0.1372, 0.8187, 0.6527], ["Si", 0.9537, 0.7246, 0.7461], ["O", 0.1827, 0.2906, 0.2188], ["O", 0.3942, 0.5811, 0.6799], ["O", 0.5714, 0.1849, 0.3243], ["Si", 0.7889, 0.9201, 0.5308], ["La", 0.8083, 0.1934, 0.4701], ["Si", 0.2548, 0.1493, 0.5379], ["O", 0.2999, 0.8309, 0.8487], ["O", 0.8832, 0.8243, 0.742], ["O", 0.0447, 0.3358, 0.5863], ["La", 0.6878, 0.3424, 0.7314], ["O", 0.36, 0.6876, 0.3392], ["Si", 0.4219, 0.1529, 0.3533], ["Si", 0.9277, 0.6367, 0.43], ["O", 0.8862, 0.4906, 0.4644], ["Si", 0.4969, 0.8158, 0.3122], ["Si", 0.8928, 0.0926, 0.2845], ["O", 0.1515, 0.1667, 0.5783], ["O", 0.3272, 0.6263, 0.7725], ["O", 0.2053, 0.7285, 0.6289], ["O", 0.6674, 0.0726, 0.8436], ["O", 0.2511, 0.9514, 0.6854], ["O", 0.078, 0.9511, 0.3972], ["O", 0.6062, 0.5593, 0.2375], ["O", 0.6248, 0.741, 0.778], ["Si", 0.4238, 0.0247, 0.6917], ["O", 0.1764, 0.5706, 0.8922], ["O", 0.6611, 0.2797, 0.8989], ["Si", 0.8304, 0.4748, 0.5243], ["O", 0.9599, 0.5855, 0.5599], ["La", 0.1533, 0.8393, 0.325], ["O", 0.3875, 0.2984, 0.5205], ["O", 0.0377, 0.2216, 0.3056], ["Si", 0.8773, 0.1202, 0.6994], ["O", 0.0237, 0.6591, 0.3816], ["O", 0.2839, 0.9484, 0.4625], ["La", 0.8351, 0.817, 0.2388], ["Si", 0.5136, 0.2692, 0.8767], ["La", 0.0637, 0.5462, 0.8067], ["O", 0.0051, 0.7964, 0.2648], ["O", 0.5322, 0.4587, 0.7301], ["O", 0.7467, 0.958, 0.7125], ["O", 0.8548, 0.8585, 0.4928], ["O", 0.8989, 0.0452, 0.2265], ["O", 0.7175, 0.8304, 0.582], ["Si", 0.4997, 0.7933, 0.4919], ["La", 0.5483, 0.2905, 0.5911], ["O", 0.5124, 0.6568, 0.4884], ["O", 0.948, 0.1078, 0.6457], ["Si", 0.1303, 0.2608, 0.7749], ["O", 0.4461, 0.0037, 0.7519], ["O", 0.2821, 0.1031, 0.3198], ["H", 0.5878, 0.4759, 0.219], ["H", 0.2803, 0.4517, 0.211], ["H", 0.1421, 0.2771, 0.2534], ["H", 0.1036, 0.2206, 0.1995], ["H", 0.2792, 0.6037, 0.8866], ["H", 0.4914, 0.6618, 0.9017], ["H", 0.1406, 0.4786, 0.9067], ["H", 0.2993, 0.8382, 0.8855]]}, "definitions": "The barrier for holes is the channel's valence edge less the insulator's, and that for electrons is the insulator's conduction edge less the channel's. By our own rule, the glass's valence edge passes over one filled level for every 20 anions, which in oxides usually puts it 0.2 to 0.7 eV under the highest, and with nitrogen can put it further. Its conduction edge passes over up to as many empty levels that are spread over fewer than ten atoms.", "run_times": ["r²SCAN and HSE06 on the channel in our DFT code, 2 runs (3 to 12 atoms): 8 to 30 s each on 16 vCPUs (AMD EPYC, Intel Xeon).", "melt, quench and vibrations of the glass with PET-MAD, 6 runs (112 atoms): 1,949 to 2,708 s each on 4 vCPUs (AMD EPYC).", "r²SCAN relaxation of the glass in our DFT code, 6 runs (112 atoms): 209 to 543 s each on 16 vCPUs (AMD EPYC).", "levels of the glass in our DFT code, once with HSE06 and twice with dielectric-dependent PBE0, 6 runs (112 atoms): 307 to 638 s each on 16 vCPUs (AMD EPYC).", "melt and quench of the film with PET-MAD, 16 runs (124 atoms): 899 to 2,274 s each on 4 vCPUs (AMD EPYC, Intel Xeon).", "relaxation of the sheet on the film with PET-MAD and D3, 16 runs (160 atoms): 466 to 1,308 s each on 4 vCPUs (AMD EPYC).", "r²SCAN+rVV10 relaxation of the stack in our DFT code, 16 runs (160 atoms): 60 to 204 s each on 16 vCPUs (AMD EPYC, Intel Xeon)."]}